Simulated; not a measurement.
{"formula": "Th4UO10", "space_group": "R-3m", "property": "band gap", "method": {"name": "HSE06, without phonons or spin–orbit coupling", "program": "dft", "known_error": "In our tests on four magnetic dioxides of actinides, HSE06 missed the measured gap by 0.3 eV on average."}, "notes": ["Spin–orbit coupling, which is left out, splits a partly filled f shell, and may change this gap markedly.", "Coordinates of k are in the reciprocal axes of the conventional cell.", "The remaining notes are on the crystal's structure and ground state.", "The ground state's moments on uranium are the spins alone, without the orbital moments that spin–orbit coupling brings. The real moments on uranium, and their order, may be quite different, or they may vanish.", "r²SCAN+U can choose the wrong magnetic order, or give one to a crystal that really has none."], "caution": "The crystal's structure or ground state is in some doubt; see the notes after the results.", "values": {"band_gap_eV": 2.66, "gap_type": "direct", "valence_top_at": "zone-boundary point k = (0.5, 0, 0.5)", "conduction_bottom_at": "zone-boundary point k = (0.5, 0, 0.5)", "least_direct_gap_eV": 2.66, "band_gap_with_spin_orbit_eV": null, "sizes_of_the_largest_moments_within_atomic_spheres_μB": {"U": 1.75}}, "structure": {"cell": {"a": 3.941, "c": 48.389}, "sites": [["Th", "6c", 0, 0, 0.2003], ["Th", "6c", 0, 0, 0.3992], ["U", "3a", 0, 0, 0], ["O", "6c", 0, 0, 0.0491], ["O", "6c", 0, 0, 0.1499], ["O", "6c", 0, 0, 0.2506], ["O", "6c", 0, 0, 0.3492], ["O", "6c", 0, 0, 0.4496]], "relaxed_in": "r²SCAN+U (U = 1 eV on uranium)", "starting_structure": "a calculated one from the Alexandria database"}, "ground_state": {"method": "r²SCAN+U", "program": "dft", "energy_above_hull_meV_per_atom": 8, "band_gap_eV": 1.35, "band_gap_with_spin_orbit_eV": 1.21, "magnetic_order": "ferromagnetic", "kind_of_order_is_decided_in_this_method": false}, "notes_on_the_results": {"notes": ["Both edges belong to the majority spin.", "The valence bands are as high at the zone-boundary point k = (0, 0.5, 1), to within 0.01 eV.", "HSE06 with spin–orbit coupling isn't set up here for magnets. The change that the coupling makes in r²SCAN+U would leave a gap of 2.52 eV, but what it does to this partly filled shell there needn't hold in HSE06.", "The remaining notes are on the crystal's structure and ground state.", "The magnetic order is undecided, since the lowest states are too close to rank with confidence.", "An order of the f orbitals strains the crystal by up to 0.5% and shifts atoms by up to 0.03 Å, which is averaged out in the structure that is given."]}, "run_times": {"this_property": ["HSE06 single point with band energies, 2 runs (15 atoms, 36 k-points, bands at 6 k-points, spin-polarised): 5.9 to 16 min each on 16 vCPUs.", "PBEsol+U single point, 2 runs (15 atoms, 15 k-points, spin-polarised): 12 s to 2.2 min each on 4 vCPUs (Intel Xeon).", "PBEsol+U search for the lowest filling of the orbitals (15 atoms, 15 k-points, spin-polarised, light settings): 1.7 min on 4 vCPUs (Intel Xeon).", "Together these used 6.1 vCPU-hours."]}}